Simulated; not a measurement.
{"formula": "SrSn2F6", "space_group": "C2/c", "property": "Seebeck coefficient against doping and temperature", "of": {"carriers": "electrons"}, "method": {"name": "Boltzmann equation at a constant relaxation time, on r²SCAN's bands with spin–orbit coupling", "program": "The DFT code and BoltzTraP2 26.3.1", "known_error": "In our only tests with gaps over 1 eV in r²SCAN, on three oxides and TiCoSb, whose gaps reach 2.2 eV, it fell short of all 14 measured coefficients, typically by a third."}, "notes": ["BoltzTraP2 interpolated the bands from 322 k-points that symmetry leaves distinct, and misses further points near the edges by about 1 meV.", "Each mass is that of one parabolic band with as many electrons and the same conductivity or Seebeck coefficient.", "The values without an axis are for grains of all orientations side by side. In so low a symmetry the axes are the conductivity's principal ones, which are found anew at each doping and temperature.", "While one sign of carrier conducts, the coefficient depends on how the relaxation time changes with energy, and not on its length. The second set of values has scattering in proportion to the density of states, which in doped crystals missed measurements by more, nearly always falling short, and sometimes had the wrong sign.", "The highest power factor is sought among the dopings of 10¹⁷ to 10²¹ per cm³ that give the coefficient the carriers' own sign, and leave the Fermi level within 0.5 eV of the gap.", "Doping only moves the Fermi level in the static crystal's bands, which is crude at 10²¹ per cm³. Phonon drag and polarons are left out, and whether the crystal can be so doped or so heated isn't calculated.", "The remaining notes are on the crystal's structure and ground state.", "The gap of a halide in r²SCAN is typically 25 to 35% too narrow, by our tests."], "caution": "The crystal's structure or ground state is in some doubt; see the notes after the results.", "values": {"net_doping_per_cm3": [1e+18, 1e+19, 1e+20, 1e+21], "seebeck_coefficient_microvolt_per_K": {"300 K": [-617, -420, -229, -74], "600 K": [-701, -503, -306, -121], "900 K": [-739, -541, -343, -148]}, "seebeck_coefficient_with_scattering_by_density_of_states_microvolt_per_K": {"300 K": [-555, -358, -172, -52], "600 K": [-652, -454, -260, -93], "900 K": [-702, -504, -307, -122]}, "seebeck_coefficient_by_axis_microvolt_per_K": {"best conducting": {"300 K": [-622, -425, -234, -80], "600 K": [-706, -508, -312, -123], "900 K": [-741, -542, -344, -147]}, "second": {"300 K": [-612, -414, -223, -73], "600 K": [-697, -499, -303, -119], "900 K": [-736, -538, -340, -145]}, "third": {"300 K": [-616, -418, -226, -62], "600 K": [-696, -497, -301, -120], "900 K": [-739, -541, -344, -154]}}, "conductivity_over_relaxation_time_1e18_per_ohm_m_s": {"300 K": [0.027, 0.27, 2.7, 22], "600 K": [0.023, 0.23, 2.3, 20], "900 K": [0.02, 0.19, 1.9, 17]}, "conductivity_over_relaxation_time_by_axis_1e18_per_ohm_m_s": {"best conducting": {"300 K": [0.035, 0.35, 3.5, 31], "600 K": [0.031, 0.31, 3.1, 28], "900 K": [0.027, 0.27, 2.7, 24]}, "second": {"300 K": [0.026, 0.26, 2.5, 19], "600 K": [0.021, 0.21, 2.1, 17], "900 K": [0.018, 0.17, 1.7, 15]}, "third": {"300 K": [0.021, 0.21, 2.1, 15], "600 K": [0.017, 0.17, 1.6, 14], "900 K": [0.014, 0.14, 1.4, 12]}}, "fermi_level_above_the_conduction_band_bottom_eV": {"300 K": [-0.12, -0.06, 0.01, 0.12], "600 K": [-0.3, -0.18, -0.06, 0.1], "900 K": [-0.5, -0.32, -0.14, 0.07]}, "conductivity_mass_in_electron_masses": {"300 K": [1.0, 1.0, 1.1, 1.3], "600 K": [1.2, 1.2, 1.2, 1.4], "900 K": [1.4, 1.4, 1.5, 1.7]}, "seebeck_mass_in_electron_masses": {"300 K": [2.6, 2.6, 2.6, 2.6], "600 K": [2.5, 2.5, 2.5, 2.3], "900 K": [2.2, 2.2, 2.2, 2.0]}, "highest_power_factor_over_relaxation_time_1e10_W_per_m_K2_s": {"300 K": 17, "600 K": 32, "900 K": 39}, "doping_at_that_power_factor_per_cm3": {"300 K": 3e+20, "600 K": 5e+20, "900 K": 7e+20}, "seebeck_coefficient_at_that_power_factor_microvolt_per_K": {"300 K": -149, "600 K": -171, "900 K": -183}, "gap_of_these_bands_eV": 3.87}, "structure": {"cell": {"a": 11.547, "b": 7.908, "c": 7.944, "beta": 124}, "sites": [["Sr", "4e", 0, 0.1356, 0.25], ["Sn", "8f", 0.1671, 0.4114, 0.7657], ["F", "8f", 0.0831, 0.3567, 0.1267], ["F", "8f", 0.1326, 0.0115, 0.5976], ["F", "8f", 0.2048, 0.3942, 0.5327]], "relaxed_in": "r²SCAN", "starting_structure": "a calculated one from the Alexandria database"}, "ground_state": {"method": "r²SCAN", "program": "dft", "energy_above_hull_meV_per_atom": 18, "magnetic_order": "none"}, "notes_on_the_results": {"notes": ["The bands have a gap of 3.87 eV, against a gap of 3.89 eV without spin–orbit coupling.", "Within 0.3 eV of their bottom, the conduction bands have minima at a point near k = (0.02, 0.65, −0.3) (4 valleys). Here k is in the reciprocal axes of the conventional cell. Valleys with a barrier of under 15 meV between them count as one.", "The remaining notes are on the crystal's structure and ground state.", "The crystal lies 18 meV per atom above another structure of this formula, one built by analogy in space group P-1."]}, "run_times": {"this_property": ["r²SCAN+SOC single point with band energies, 4 runs (18 atoms, 36 k-points): from 17 s (bands at 44 k-points) to 76 s (bands at 52 k-points) on 16 vCPUs, summing to 2.7 min.", "BoltzTraP2, band interpolation and Boltzmann transport (18 atoms, 8 bands, 322 irreducible k-points): 4 s on 4 vCPUs (Intel Xeon).", "BoltzTraP2, band interpolation and search for valleys (18 atoms, 8 bands, 322 irreducible k-points): 3 s on 4 vCPUs (Intel Xeon).", "Together these used 43 vCPU-minutes."]}}